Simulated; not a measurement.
{"series": "Knocking atoms off bare monoclinic HfO₂(-111), along the normal", "what_changes": "the kicked atoms", "about": "These values are gathered from the members' own records, and the series may have further members that aren't given here. A pair of members is compared in the methods that have both. The methods disagree on it if two put it in opposite orders, each by more than any stated margin, and it's otherwise too close to tell if one is within that margin. Signs are counted likewise. A percentage is null where the mean size is within the margin. Agreement between methods doesn't show that they're right.", "quantities": [{"quantity": "the least kick that takes it off, in eV", "methods_and_checks": ["Molecular dynamics in r²SCAN in VASP, on few k-points, with each threshold found to within 3%. Where surfaces are compared, each has one site, chosen for its few bonds to the host, and beside a foreign atom if any is. It needn't be the easiest site. A group's atoms all get the same velocity, and the threshold for a recoil of just one of them could be quite different. A sample was searched again in other functionals. Three thresholds in r²SCAN were checked against electron-beam damage. A threshold's largest part is the energy to free an atom, which was checked by 24 elements' cohesive energies, without zero-point or spin–orbit terms. In r²SCAN those are a mean of 0.36 eV (6%) off, and the differences between elements 0.51 eV (25%), of which 94% have the right sign. The three thresholds meet the marks that were set beforehand, and those differences miss theirs, of 20%. Neither check has a surface of this sort, so it's unchecked."], "members": [{"member": "Hf from atom 96, with 6 bonds to O", "note": "HfO₂ leaves. Its own record lists doubts.", "r²SCAN": 16.9}, {"member": "O from atom 102, with 3 bonds to Hf", "r²SCAN": 10.4}, {"member": "O from atom 105, with 2 bonds to Hf", "r²SCAN": 10.7}, {"member": "O from atom 78, with 4 bonds to Hf", "r²SCAN": 13.2}]}, {"quantity": "the frozen removal energy, in eV", "methods_and_checks": ["In VASP, on few k-points. The energy to take the kicked atoms far away with every atom frozen, theirs and the slab's, as single points on the r²SCAN structure. The slab and the free atoms are each neutral, and each the lowest that a few starting spins led to. The other methods start from r²SCAN's electronic states, and only rVV10 has long-range dispersion. Nothing relaxes, so it's more than a desorption energy. It can't be measured."], "members": [{"member": "Hf from atom 96, with 6 bonds to O", "note": "Its own record lists doubts.", "r²SCAN": 24.62, "r²SCAN+rVV10": 24.94, "PBEsol": 24.7, "RPBE": 22.29, "HSE06": 24.69}, {"member": "O from atom 102, with 3 bonds to Hf", "r²SCAN": 9.71, "r²SCAN+rVV10": 9.79, "PBEsol": 9.99, "RPBE": 9.01, "HSE06": 9.36}, {"member": "O from atom 105, with 2 bonds to Hf", "r²SCAN": 9.85, "r²SCAN+rVV10": 9.91, "PBEsol": 10.19, "RPBE": 9.26, "HSE06": 9.53}, {"member": "O from atom 78, with 4 bonds to Hf", "r²SCAN": 9.57, "r²SCAN+rVV10": 9.7, "PBEsol": 9.79, "RPBE": 8.63, "HSE06": 9.18}], "agreement": {"margin": 0.1, "all methods": {"on_each_member's_sign": {"agree": 4, "disagree": 0}, "on_each_pair's_order": {"agree": 5, "disagree": 0, "too_close_to_tell": 1}}, "r²SCAN+rVV10 against r²SCAN": {"on_each_member's_sign": {"agree": 4, "disagree": 0}, "on_each_pair's_order": {"agree": 5, "disagree": 0, "too_close_to_tell": 1}, "mean_difference": 0.147, "mean_absolute_difference_as_percent_of_the_mean_size": 1.1, "mean_absolute_difference_in_changes_between_members_as_percent_of_their_mean_size": 1.8}, "PBEsol against r²SCAN": {"on_each_member's_sign": {"agree": 4, "disagree": 0}, "on_each_pair's_order": {"agree": 6, "disagree": 0}, "mean_difference": 0.23, "mean_absolute_difference_as_percent_of_the_mean_size": 1.7, "mean_absolute_difference_in_changes_between_members_as_percent_of_their_mean_size": 1.9}, "RPBE against r²SCAN": {"on_each_member's_sign": {"agree": 4, "disagree": 0}, "on_each_pair's_order": {"agree": 6, "disagree": 0}, "mean_difference": -1.14, "mean_absolute_difference_as_percent_of_the_mean_size": 8.5, "mean_absolute_difference_in_changes_between_members_as_percent_of_their_mean_size": 12.1}, "HSE06 against r²SCAN": {"on_each_member's_sign": {"agree": 4, "disagree": 0}, "on_each_pair's_order": {"agree": 6, "disagree": 0}, "mean_difference": -0.248, "mean_absolute_difference_as_percent_of_the_mean_size": 2.1, "mean_absolute_difference_in_changes_between_members_as_percent_of_their_mean_size": 3.1}}}]}